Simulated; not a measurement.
{"material": "amorphous Mg₅₆Cu₂₃P₂₁", "nominal_atomic_percent": {"Cu": 23.0, "Mg": 56.0, "P": 21.0}, "how_its_cells_were_made": "The learned potential PET-MAD-S 1.6 cooled 6 melts of about 100 atoms (starting temperature 1300 to 1500 K) at 14 to 17 K/ps, with its pressure corrected to DFT's, to 45% of their starting temperature, and then to 300 K in a few ps. VASP, in r²SCAN at one k-point, without spin, then relaxed each glass's atoms and volume at 0 K. So fast a quench leaves more disorder than a real glass has, and the composition may really crystallise or unmix.", "caution": "Some of these results are doubtful; see the notes after them.", "cell": "Number 1 of 6. One cell's values scatter about the glass's.", "atoms_in_the_cell": {"Cu": 23, "Mg": 56, "P": 21}, "structure": {"method": "A learned potential's quench, relaxed in r²SCAN by VASP.", "cubic_cell_side_angstrom": 12.309, "positions_angstrom": {"Cu": [[9.55, 3.69, 0.27], [9.27, 3.87, 5.38], [9.89, 1.0, 8.84], [3.69, 11.3, 3.66], [4.45, 7.99, 5.6], [0.88, 1.45, 10.96], [0.01, 1.79, 2.43], [10.24, 3.17, 10.32], [7.73, 0.62, 2.95], [9.76, 3.53, 7.93], [0.35, 1.04, 4.7], [10.67, 0.83, 11.14], [11.79, 2.65, 0.25], [5.69, 3.51, 8.61], [8.37, 1.88, 11.46], [6.36, 10.85, 3.28], [7.93, 2.51, 9.14], [2.69, 9.39, 4.78], [1.75, 0.06, 2.85], [4.7, 6.23, 3.97], [8.93, 1.55, 6.61], [8.84, 10.92, 2.54], [7.44, 3.56, 6.97]], "Mg": [[11.26, 5.38, 8.96], [11.4, 11.55, 3.09], [5.09, 6.5, 8.97], [11.12, 12.26, 6.67], [12.12, 2.27, 8.82], [8.36, 11.79, 10.21], [8.42, 9.17, 7.34], [2.15, 8.47, 7.04], [6.97, 2.25, 4.78], [2.15, 4.2, 6.79], [8.16, 11.55, 5.11], [8.33, 4.89, 10.03], [11.52, 3.06, 6.05], [7.96, 5.75, 0.8], [7.44, 2.79, 1.56], [4.55, 8.83, 3.04], [11.77, 11.28, 9.87], [5.41, 9.64, 8.76], [9.92, 1.51, 4.15], [7.23, 9.15, 1.32], [2.17, 11.66, 5.95], [2.45, 1.88, 0.92], [1.68, 6.57, 0.94], [2.86, 1.68, 8.87], [10.18, 10.54, 0.28], [10.96, 5.94, 5.06], [1.93, 6.87, 4.52], [10.55, 3.96, 2.72], [1.71, 8.93, 11.22], [1.99, 6.31, 9.08], [11.0, 5.75, 0.41], [5.12, 0.84, 2.67], [3.6, 11.16, 0.96], [7.61, 4.99, 3.82], [4.9, 12.1, 10.46], [7.82, 8.09, 10.78], [5.32, 4.68, 6.21], [11.27, 8.14, 7.43], [2.46, 10.72, 8.93], [12.3, 9.59, 5.07], [5.08, 10.59, 5.66], [4.93, 3.95, 11.21], [8.34, 6.02, 6.96], [0.4, 12.09, 0.52], [6.41, 1.05, 7.67], [4.83, 3.87, 2.62], [1.35, 4.06, 2.73], [4.76, 6.63, 0.64], [7.26, 8.56, 4.52], [9.83, 1.08, 1.25], [1.47, 3.99, 11.09], [10.61, 8.46, 2.75], [1.47, 9.69, 2.5], [7.04, 12.1, 0.58], [11.0, 8.28, 10.78], [2.91, 1.92, 4.44]], "P": [[2.4, 12.05, 11.07], [9.82, 8.25, 5.25], [9.44, 7.4, 8.96], [9.44, 7.98, 0.52], [8.54, 11.72, 7.63], [0.43, 6.44, 11.02], [3.2, 4.47, 0.74], [0.61, 6.26, 6.88], [12.26, 6.27, 2.79], [4.36, 11.9, 7.81], [3.54, 4.3, 8.93], [6.43, 6.93, 2.65], [6.35, 6.07, 11.09], [3.17, 8.58, 0.9], [6.23, 1.88, 10.52], [3.29, 8.38, 9.3], [6.53, 10.22, 11.1], [3.28, 4.55, 4.56], [1.34, 1.79, 6.71], [6.23, 7.8, 7.01], [0.3, 10.35, 7.58]]}}, "density": {"method": "The volume that VASP's r²SCAN gave after the learned potential's quench.", "known_error": "Against 31 measured amorphous metals it was 3% high on average, and its root-mean-square error in a change was 9%.", "g_per_cm3": 3.09}, "resistivity": {"method": "Calculated by the Kubo–Greenwood formula, in r²SCAN without spin, by our plane-wave PAW DFT code, at 500 eV on a shifted 3×3×3 mesh. The formula's delta function is broadened to a half-width of 0.1 eV at 1/e of its height. The conductivity is averaged over the axes. The structure is VASP's relaxed one, with no thermal motion, so the temperature enters only by the Fermi function. Spin–orbit coupling, localisation beyond the cell, and a real sample's impurities, voids and surfaces are left out.", "known_error": "It narrowly missed our bar on 93 measured amorphous metals with under 40% of Mn, Fe and Co. It was about 10% low on average, and the root-mean-square error of the logarithm was 26% (32% among films), against 53% for one constant. By a split made afterwards, the 71 that are based on transition metals give 21% against 28%, with 83% of clearly different pairs in the right order, where our bar is 85%. All ten that measure over 300 µΩ cm came out at 0.4 to 0.7 of that. Only one of the 93 held nitrogen, and none was a boride or phosphide of an early transition metal.", "cautions": ["Some of these results are doubtful; see the notes after them."], "at_300_k_microohm_cm": 485.0, "at_other_broadenings_microohm_cm": {"0.05 eV": 736.0, "0.2 eV": 384.0, "0.4 eV": 303.0}, "notes_on_the_results": {"cautions": ["In this cell, the program found no broadening at which the conductivity is level at 300 K.", "Halving or doubling the broadening changes it by over a fifth, so it isn't converged.", "The ten checked alloys that were calculated at over 200 µΩ cm came out at 0.5 to 1.4 of their measured values, and mostly too low."]}}, "density_of_states": {"method": "Our sums over the same levels, in r²SCAN without spin, by our plane-wave PAW DFT code, each broadened by exp(−x²/s²) with s = 0.15 eV, and counting both spins.", "known_error": "It wasn't checked against measurements. A measured Sommerfeld coefficient is larger than the bare one, by the electrons' coupling to vibrations and spins.", "at_the_fermi_level_per_ev_and_atom": 0.18}, "notes_on_the_results": {"caution": ["Some or all of this alloy's cells have partly unmixed, into domains about as wide as a cell. So the values can depend on the cell's size, and needn't be a uniform glass's."]}, "run_times": ["r²SCAN ground state and Kubo–Greenwood sums in our DFT code (100 atoms): 185 s on 16 vCPUs (AMD EPYC)."]}